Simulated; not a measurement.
{"molecule": "SnMe3(SiCl3)", "what": "The cross section and rate for the ionisation of trimethyl(trichlorosilyl)tin by electrons, with its polarisability, in the gas", "formula": "C3H9Cl3SiSn", "ligands": {"Me": "methyl", "SiCl3": "trichlorosilyl"}, "about": "Each species is calculated as one molecule in vacuum, in its lowest form found. Molecules are chosen to fill series, and some have never been made.", "series": ["The ions of SnMe3X, in the gas"], "method": {"structure": "The lowest form found of the neutral, a singlet, from starts that the learned potential OrbMol-v2 proposed. It was relaxed in ωB97X-D3(BJ), in PySCF.", "cross_section": "The binary-encounter-Bethe (BEB) model of Kim and Rudd (Phys. Rev. A 50, 3954), a formula with no fitted constant, on the binding and kinetic energies of Hartree–Fock orbitals from PySCF 2.15.1. Those are in def2-TZVP. The level with the largest share (93%) of the orbital that ωB97X-D3(BJ)'s ion lacks is moved to ωB97M-V's vertical ionisation energy, as is any that lies above that, and the others keep Hartree–Fock's energies, which are often too deep. The rates depend strongly on those levels, so they're rougher than the peak. It's the total over all the ions that a collision gives, but leaves out excitation followed by autoionisation. Orbitals of like energies are listed together. Atoms beyond Ne have that basis uncontracted, and SBKJC core potentials, after Huo and Kim (Chem. Phys. Lett. 319, 576). Ionisation from those cores is left out.", "on_G₀W₀'s_levels": "The same sum, on ωB97X-D3(BJ)'s orbitals in that basis, with their binding energies from PySCF's G₀W₀ (density-fitted, by analytic continuation), and with no level moved. Each estimates a band of the photoelectron spectrum, without spin–orbit coupling, though beyond about 20 eV a real band often breaks up into satellites. Levels that DFT puts deeper than 40 eV only keep DFT's energies, and are marked so. A level's make-up is Löwdin's, in the free atoms' orbitals.", "dipole_and_polarisability": "ωB97M-V without its VV10 term, in PySCF, with all electrons in x2c-TZVPPall and diffuse functions. The polarisability is the electronic part alone, from the dipole in small static fields."}, "checks_against_measurements": ["On 13 measured peak cross sections of main-group molecules (etchants, CO2 and halides of Si, Ga, Ge and Sn), BEB on Hartree–Fock's levels is off by a mean of 1.54 Å² (20.6%), and it misses the limits that were set beforehand (20% in values, 50% in their differences, and 85% of those with the right sign). Its mean signed error is -9.8%, and its largest is 3.71 Å². Its differences between related molecules are 38% off, and 10 of the 11 that are clearly not zero have the right sign. On those 13, BEB on G₀W₀'s levels is off by 22.7%, and misses the limits too. On 7 more (alcohols, oxides of nitrogen and C2H2), which are too few to judge, the two are off by 12.5% and 20.6%, or 16.1% and 19.5% with a rough value for SiMe4.", "The rates, and the cross sections away from the peak, aren't checked.", "On 240 measured photoelectron bands up to 20 eV, of 50 small closed-shell molecules with no metal (matched in order), G₀W₀ is off by a mean of 0.24 eV (1.6%) and at most 1.0 eV, which passes the limit of 3% that was set beforehand. On 58 measured first bands of closed shells, many with heavy atoms, G₀W₀ is off by a mean of 0.15 eV (1.3%) and at most 0.5 eV, which passes the limit of 3% that was set beforehand. Radicals' aren't checked.", "On 16 measured polarisabilities (of hydrides, halides, three metallocenes and OsO4), ωB97M-V is off by a mean of 0.31 Å³ (3.6%), which passes the limit of 6% that was set beforehand, as do its trends. It had no case like this one, so this counts as unchecked."], "vertical_ionisation_energy_eV": {"ωB97M-V": 9.41, "PBE0-D3(BJ)": 9.19, "r²SCAN-D4": 9.01, "B2GP-PLYP-D3(BJ)": 9.33}, "Hartree–Fock_orbitals_[binding_eV,kinetic_eV,electrons]": [[10.2, 20.9, 2, "moved to the ionisation energy"], [11.1, 25.3, 4], [12.3, 24.9, 2], [12.7, 24.2, 4], [13.5, 22.6, 4], [14.2, 20.8, 2], [15.1, 25.7, 6], [15.4, 23.1, 10], [16.7, 16.9, 2], [19.3, 15.2, 2], [25.2, 32.7, 4], [25.9, 29.5, 2], [29.8, 14.8, 4], [31.0, 12.4, 2], [305.4, 435.9, 6]], "BEB_cross_section_Å²": {"10 eV": 0.113, "12 eV": 0.715, "15 eV": 2.85, "20 eV": 8.76, "30 eV": 16.8, "50 eV": 23.1, "70 eV": 24.1, "100 eV": 23.0, "200 eV": 17.7, "500 eV": 10.1, "1000 eV": 6.06}, "its_peak": {"eV": 69, "Å²": 24.1}, "BEB_rate_coefficient_for_Maxwellian_electrons_m³_per_s": {"kT = 2 eV": {"value": 4.9e-16, "with_the_methods'_highest_and_lowest_ionisation_energies": [4.9e-16, 5.6e-16]}, "kT = 3 eV": {"value": 4.3e-15, "with_the_methods'_highest_and_lowest_ionisation_energies": [4.3e-15, 4.6e-15]}, "kT = 5 eV": {"value": 3e-14, "with_the_methods'_highest_and_lowest_ionisation_energies": [3e-14, 3.2e-14]}, "kT = 10 eV": {"value": 1.7e-13, "with_the_methods'_highest_and_lowest_ionisation_energies": [1.7e-13, 1.7e-13]}}, "on_G₀W₀'s_levels": {"G₀W₀_levels_[binding_eV,kinetic_eV,electrons,make-up]": [[9.7, 21.6, 2, "36% Cl 3p, 20% Sn 5p"], [10.5, 26.2, 4, "70% C 2p"], [11.6, 25.2, 2, "100% Cl 3p"], [11.9, 24.4, 4, "96% Cl 3p"], [12.6, 22.7, 4, "98% Cl 3p"], [13.2, 21.0, 2, "63% Cl 3p"], [14.1, 26.3, 6, "58% C 2p, 37% H 1s"], [14.4, 21.5, 4, "69% Cl 3p"], [14.4, 24.1, 6, "54% C 2p, 32% H 1s"], [15.5, 17.4, 2, "32% C 2p, 24% Sn 5s"], [17.6, 15.3, 2, "38% Cl 3p, 27% Si 3s"], [22.2, 33.6, 4, "52% C 2s, 39% H 1s"], [22.7, 29.4, 2, "50% C 2s, 35% H 1s"], [25.1, 15.0, 4, "86% Cl 3s"], [26.1, 12.2, 2, "74% Cl 3s"], [279.5, 435.5, 6, "99% C 1s", "DFT's"]], "BEB_cross_section_Å²": {"10 eV": 0.0444, "12 eV": 0.849, "15 eV": 3.95, "20 eV": 10.8, "30 eV": 19.7, "50 eV": 26.2, "70 eV": 27.0, "100 eV": 25.6, "200 eV": 19.5, "500 eV": 11.0, "1000 eV": 6.59}, "its_peak": {"eV": 66, "Å²": 27.0}, "BEB_rate_coefficient_for_Maxwellian_electrons_m³_per_s": {"kT = 2 eV": 6.1e-16, "kT = 3 eV": 5.4e-15, "kT = 5 eV": 3.7e-14, "kT = 10 eV": 2e-13}, "agreement": "Its first level, at 9.74 eV, is 3% above ωB97M-V's vertical ionisation energy without its spin–orbit shift. Its peak is 12% above that on Hartree–Fock's levels, and its rate at kT = 3 eV is 26% above theirs."}, "in_ωB97M-V": {"dipole_moment_D": 2.96, "mean_polarisability_Å³": 21.8}, "atoms_in_ωB97X-D3(BJ)_Å": "Sn 0.000 0.000 0.000; C -1.493 0.394 1.467; H -1.037 0.813 2.376; H -2.226 1.115 1.077; H -2.021 -0.533 1.736; C 1.089 1.765 -0.484; H 0.415 2.517 -0.922; H 1.551 2.191 0.418; H 1.882 1.540 -1.212; C -0.846 -0.886 -1.742; H -0.060 -1.119 -2.475; H -1.566 -0.196 -2.207; H -1.369 -1.818 -1.483; Cl 3.141 -2.109 -0.320; Si 1.631 -1.660 0.991; Cl 0.708 -3.424 1.480; Cl 2.502 -0.936 2.698", "run_times": ["ωB97X-D3(BJ) relaxations of a neutral species, with its vibrations, and its single points in four functionals and with spin–orbit coupling, and its ions at that structure, its Hartree–Fock orbitals and its dipole in small fields, in PySCF (17 atoms): 1,138 s on 8 vCPUs (Intel Xeon).", "ωB97X-D3(BJ) single points of a neutral and its cation, with the neutral's Hartree–Fock orbitals and G0W0 levels, in PySCF (17 atoms): 255 s on 8 vCPUs (Intel Xeon)."]}